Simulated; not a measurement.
{"formula": "Mn2PdTe4", "space_group": "Fd-3m", "property": "magnetic ground state among collinear orders", "method": {"name": "r²SCAN+rVV10", "program": "dft", "known_error": "On metals of V to Ni other than oxides and halides in our tests, it told rightly whether a magnet has a net moment or is an antiferromagnet in 82 of 96, made strong magnets' net moments 14% too large on average, and gave moments to 13 of 22 that have no magnetic order. Its competing phases and elements may have used any of our builds. Put on one zero, their energies agreed within 0.13 meV per atom in nine of ten, but about one magnetic run in fifty ended in another state."}, "notes": ["The moments are spins alone, and a site's is that within a sphere whose radius is about 0.4 of its atom's shortest bond.", "The values with spin–orbit coupling rest on a further run, with no atom moved and the spins started along c. All the others leave it out.", "The polarisation is averaged over about 0.1 eV.", "Moments that are too large can reverse the polarisation's sign, as they do in iron.", "In our tests, without rVV10, r²SCAN made most magnetic metals' net moments too large, a few by over half. A weak moment can be several times too large, and even a large one may not be real."], "caution": "Some of these results are doubtful; see the notes after them.", "structure": {"origin_choice": 2, "cell": {"a": 11.283}, "sites": [["Mn", "16c", 0, 0, 0], ["Pd", "8b", 0.375, 0.375, 0.375], ["Te", "32e", 0.242, 0.242, 0.242]], "relaxed_in": "r²SCAN+rVV10", "starting_structure": "a calculated one from the Alexandria database"}, "values": {"magnetic_order": "ferrimagnetic", "kind_of_order_is_decided_in_this_method": true, "net_moment_μB_per_formula_unit": 6.48, "magnetisation_T": 0.42, "site_moments_μB": {"Mn": 3.78, "Pd": -0.29, "Te": -0.15}, "spin_polarisation_at_fermi_level_percent": 51, "with_spin_orbit": {"sizes_of_spin_moments_μB": {"Mn": 3.78, "Pd": 0.31, "Te": 0.15}, "net_spin_moment_μB_per_formula_unit": 6.45}, "without_it_on_the_same_k_points": {"sizes_of_spin_moments_μB": {"Mn": 3.77, "Pd": 0.32, "Te": 0.16}, "net_spin_moment_μB_per_formula_unit": 6.32}, "list_of_orders": [{"order": "parallel spins on Mn with Pd opposed", "energy_meV_per_magnetic_atom": 0}, {"order": "spins opposed in 1/4 of the Mn–Mn pairs at 3.99 Å and half at 6.91 Å", "energy_meV_per_magnetic_atom": 48}, {"order": "spins opposed in 2/3 of the Mn–Mn pairs at 3.99 Å and 2/3 at 6.91 Å", "energy_meV_per_magnetic_atom": 55}, {"order": "spins opposed in 1/3 of the Mn–Mn pairs at 3.99 Å and 2/3 at 6.91 Å", "energy_meV_per_magnetic_atom": 66}]}, "ground_state": {"method": "r²SCAN+rVV10", "program": "dft", "energy_above_hull_meV_per_atom": 78}, "notes_on_the_results": {"notes": ["By their coarse meshes of k-points, the list's energies can be several meV off.", "Another structure of this formula, one from Alexandria in space group C2/m, lies 28 meV per atom below the crystal.", "This is the lowest state found from six collinear starts. The list's distances and energies, per Mn, are from rougher runs with fewer k-points, on the structure relaxed from parallel spins. With the two compared states relaxed and with the full k-points, the best other state whose large spins aren't parallel lies 52 meV per Mn higher. The list leaves out further states, from +79 up."]}}